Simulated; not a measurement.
{"formula": "In2AlSb3", "space_group": "I-4m2", "property": "point defect", "of": {"defect": "Sn on In's site"}, "method": {"name": "DD-RSH-CAM supercell at one k-point, with the atoms held where r²SCAN+rVV10 left them after a search in PBEsol, and corrected for its size", "program": "VASP 6.6.1, with our DFT code for the band gap and the permittivities, and pydefect 0.10.1 for the correction", "known_error": "Seventeen donors' levels were 0.19 eV from measured ones on average, but the six deeper than 0.1 eV were 0.4 off and the worst 1.7."}, "notes": ["Charges from +1 to −3 were calculated, in a supercell of 54 atoms whose images lie 13.6 Å apart. There, at one mean-value k-point, away from Γ, VASP relaxed 19 defect structures with PBEsol, and then, with r²SCAN+rVV10, the best at each charge that the defect held. A relaxation stops, often at its first step in the second functional, once it is predicted to gain under 4 meV more in the first or 8 meV in the second, and that gain is counted. One that runs out of steps may have up to 50 meV left. The size correction (after Kumagai and Oba) uses a static permittivity of 14.4 to 14.7 by axis.", "Only the nearest neighbours are listed, so longer bonds may be left out.", "A shallow level's depth isn't the hybrid's own, since the model takes its mass and permittivity from the study in r²SCAN.", "The remaining notes are on the crystal's structure and ground state.", "Without spin–orbit coupling, a narrow gap in r²SCAN+rVV10 of a compound of Sb, Te, Hg or Tl can be too wide as well as too narrow.", "With spin–orbit coupling a gap in r²SCAN+rVV10 is usually too narrow, so it needn't be nearer the real one than the gap without."], "caution": "Some of these results are doubtful; see the notes after them.", "values": {"host_band_gap_eV": 1.03, "stable_charges": [1, 0], "transition_levels": [{"charges": "+1/0", "above_valence_band_eV": 1.03, "below_conduction_band_eV": 0.0, "kind": "shallow donor"}]}, "structure": {"cell": {"a": 4.519, "c": 19.214}, "sites": [["In", "4e", 0, 0, 0.3365], ["Al", "2a", 0, 0, 0], ["Sb", "2c", 0, 0.5, 0.25], ["Sb", "4f", 0, 0.5, 0.5762]], "relaxed_in": "r²SCAN+rVV10", "starting_structure": "a calculated one, made by putting other elements into a structure from the Materials Project or the Crystallography Open Database and relaxing it with the learned potential PET-OMat"}, "ground_state": {"method": "r²SCAN+rVV10", "program": "our DFT code", "energy_above_hull_meV_per_atom": 8, "magnetic_order": "none"}, "notes_on_the_results": {"notes": ["VASP then ran DD-RSH-CAM on three of the defect's structures and on the perfect cell, with the atoms held. Those are the states that were stable in r²SCAN or might become so, and the hybrid hasn't tested any other charge. The valence-band top is the perfect cell's highest level, moved by r²SCAN's step from its k-point to the true top, and the gap of 1.0 eV is DD-RSH-CAM's by our DFT code. These values leave out spin–orbit coupling, which narrows the ground state's gap by 0.21 eV. DD-RSH-CAM's share of exact exchange falls from 100% at short range to 8% at long range, which is the inverse of the crystal's electronic permittivity, and is half way between at 0.4 Å.", "As the Fermi level rises through the gap, the defect's charge goes from +1 to 0. (+1/0) is shallow: no deeper state of its electron was found, and a hydrogen-like model with a calculated band mass of 0.073 free-electron masses binds it by under 0.01 eV. No negative state was found to be stable in the gap (though the crossing (+1/−1) lies only 0.31 eV inside the conduction band).", "Counting from the valence-band top, the study from r²SCAN+rVV10's energies, in HSE06's gap of 0.9 eV, has (+1/0) shallow, under 0.01 eV from the conduction-band bottom by a hydrogen-like model.", "At a charge of +1, it has 4 Sb at 2.84 Å, where In had 4 Sb at 2.81 Å.", "At a charge of −3 at least one starting structure didn't settle, or rearranged the whole cell, and is left out."]}, "run_times": {"this_property": ["Our DFT code, r²SCAN DFPT permittivity and Born charges with their ground state (6 atoms, 243 k-points, further k-points of its own for the field's response): 36 s on 16 vCPUs (AMD EPYC).", "Our DFT code, RPA@r²SCAN dielectric matrix at one q-point with its ground state (6 atoms, 9 k-points, 818 empty bands, 150 eV screening cutoff): 41 s on 16 vCPUs (AMD EPYC).", "Our DFT code, DD-RSH-CAM single point (6 atoms, 72 k-points): 29 s on 16 vCPUs (AMD EPYC).", "Our DFT code, r²SCAN single point, 2 runs (6 atoms): 7 s (75 k-points) and 12 s (243 k-points) on 4 vCPUs (AMD EPYC).", "Our DFT code, r²SCAN single point with band energies, 3 runs (6 atoms, 147 k-points): from 7 s (bands at 4 k-points) to 18 s (bands at 65 k-points) on 4 vCPUs (AMD EPYC), summing to 33 s.", "Our DFT code, HSE06 single point (6 atoms, 72 k-points): 26 s on 16 vCPUs (AMD EPYC).", "Our DFT code, r²SCAN DFPT Γ-point phonons, permittivity and Born charges with their ground state (6 atoms, 243 k-points, further k-points of its own for the field's response): 49 s on 16 vCPUs (AMD EPYC).", "pydefect, finite-size charge corrections, 28 runs: 2 to 3 s each on 4 vCPUs, summing to 58 s.", "Its runs, timed or not, include those on the perfect crystal, and the semilocal search for the defect's structures."]}}